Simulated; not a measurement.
{"formula": "NaTm(CO3)2", "space_group": "C2/c", "property": "effective masses", "method": {"name": "r²SCAN without spin–orbit coupling or phonons, as the bare bands' conductivity masses, averaged over each edge's carriers at 300 K", "program": "Our DFT code and BoltzTraP2 26.3.1", "known_error": "We have no test with 4f electrons in the core, and in our tests against HSE06 with spin–orbit coupling, r²SCAN's mean masses were 8% off for the electrons of 12 semiconductors and 13% off for the holes of nine, which were mostly too light."}, "notes": ["A carrier's mass is the harmonic mean over directions.", "The distance to the next band is the least at one k-point, among the states within 0.1 eV of the edge.", "Real 4f levels, which are left out, can lie within the gap, and then take the place of a band edge.", "Coordinates of k are in the reciprocal axes of the conventional cell.", "The remaining notes are on the crystal's structure and ground state.", "Tm is calculated as trivalent, with its 4f electrons held in the core, so their moment and levels are left out. Its PAW file is pslibrary's, regenerated with an added f projector that was set by agreement with VASP.", "Tm's empty 4f level may really lie below the conduction band, and narrow the gap.", "The gap in r²SCAN is usually too narrow, unless a real 4f level lies inside it."], "caution": "The crystal's structure or ground state is in some doubt; see the notes after the results.", "structure": {"cell": {"a": 7.374, "b": 9.865, "c": 6.766, "beta": 106.33}, "sites": [["Na", "4e", 0, 0.1017, 0.25], ["Tm", "4e", 0, 0.5775, 0.25], ["C", "8f", 0.2305, 0.3549, 0.2429], ["O", "8f", 0.0835, 0.3877, 0.0913], ["O", "8f", 0.2013, 0.0513, 0.6279], ["O", "8f", 0.2106, 0.2664, 0.7415]], "relaxed_in": "r²SCAN", "starting_structure": "a calculated one from the Alexandria database"}, "values": {"electron_mass_mₑ": 1.1, "electron_masses_by_direction_mₑ": {"along b": 0.97, "at 19° from [101]": 1.0, "at 14° from [10−1]": 1.6}, "electron_density_of_states_mass_mₑ": 1.1, "effective_density_of_conduction_states_at_300_K_per_cm3": 3e+19, "conduction_bottom_at": "zone-boundary point k = (0, 1, 0)", "distance_to_the_next_conduction_band_eV": 0.82, "hole_mass_mₑ": 2.6, "hole_masses_by_direction_mₑ": {"at 11° from [101]": 1.8, "along b": 1.9, "at 6° from [10−1]": 17}, "hole_density_of_states_mass_mₑ": 4.1, "effective_density_of_valence_states_at_300_K_per_cm3": 2.1e+20, "valence_top_at": "zone-boundary point k = (0, 1, 0)", "distance_to_the_next_valence_band_eV": 0.41}, "ground_state": {"method": "r²SCAN", "program": "our DFT code", "energy_above_hull_meV_per_atom": 0, "magnetic_order_without_4f_moments": "none"}, "notes_on_the_results": {"notes": ["The remaining notes are on the crystal's structure and ground state.", "Learned potentials relaxed some other structures of this formula and put them higher, and DFT didn't calculate them, so one may still be lower."]}, "run_times": {"this_property": ["Our DFT code, r²SCAN single point with band energies, 5 runs (20 atoms, 45 k-points): from 6 s (bands at 72 k-points) to 18 s (bands at 260 k-points) on 16 vCPUs, summing to 57 s.", "BoltzTraP2, band interpolation and Boltzmann transport (20 atoms, 4 bands, 580 irreducible k-points): 5 s on 4 vCPUs (Intel Xeon).", "Together these used 16 vCPU-minutes."]}}